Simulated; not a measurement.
{"formula": "Y8BiSb5", "space_group": "I-4", "property": "magnetic moments under pressure", "method": {"name": "r²SCAN+rVV10, from cells of slightly less and more volume with the shape and atoms relaxed, at 0 K", "program": "dft", "known_error": "In our tests of r²SCAN on three strongly magnetic metals, the net moment's fall with pressure was within 12% of the measured one in two of them, but three times too small in YFe₂, and in 29 crystals whose d ln m/d ln V was 1 or more, another meta-GGA found no magnetic order in half, and typically differed by a factor of two in the rest."}, "notes": ["The values leave out spin–orbit coupling."], "caution": "The crystal's structure or ground state is in some doubt; see the notes after the results.", "structure": {"cell": {"a": 9.224, "c": 9.208}, "sites": [["Y", "8g", 0.0726, 0.3259, 0.947], ["Y", "8g", 0.0731, 0.1786, 0.305], ["Bi", "2a", 0, 0, 0], ["Sb", "2c", 0, 0.5, 0.25], ["Sb", "8g", 0.1259, 0.2494, 0.6261]], "relaxed_in": "r²SCAN+rVV10", "starting_structure": "a calculated one from the Alexandria database"}, "values": {"log_moment_slope_with_log_volume": 1.83, "hydrostatic_bulk_modulus_GPa": 67.8}, "ground_state": {"method": "r²SCAN+rVV10", "program": "dft", "energy_above_hull_meV_per_atom": 38, "magnetic_order": "ferromagnetic"}, "notes_on_the_results": {"notes": ["With 2% less and more volume (steps of 0.02 in ln V), and the shape and atoms relaxed, in the same magnetic order, the pressure changes by +1.41 and −1.30 GPa, which is a bulk modulus of 67.8 GPa. Each 1% of volume changes a by 0.34% and c by 0.33%.", "The integral of the spin density's size, which is 0.41 μB per atom, changes by −4.07% when squeezed and by +3.26% when stretched, so d ln m/d ln V is 1.83. The net moment changes by −0.205 and +0.159 μB per formula unit.", "The remaining notes are on the crystal's structure and ground state.", "DFT often gives a metal weak moments that the real one lacks, so this one's may not be real."]}, "run_times": {"this_property": ["r²SCAN+rVV10 relaxation in a fixed cell, 5 runs (14 atoms, 256 k-points, spin-polarised): from 83 s (2 steps) to 3.0 min (3 steps) on 16 vCPUs (Intel Xeon), summing to 10 min."]}}